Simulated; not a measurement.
{"formula": "GdVO4", "space_group": "I4_1/amd", "property": "electronic permittivity and Born charges", "method": {"name": "HSE06 perturbation theory, with the ions held, on the structure from r²SCAN, in its magnetic order", "program": "dft", "known_error": "In our tests of HSE06 on 15 magnetic insulators, beside four in which it gave no value or didn't finish, the electronic permittivity was typically 6% from the measured one, and no crystal's mean error was much over 10%, except in two compounds of Eu, whose values were 20 and 51% too high."}, "notes": ["The indices and the reflectance, at normal incidence, hold well below the gap and above the vibrations, and the polarisability is by Clausius and Mossotti's relation. A single permittivity is a mean over directions, and the single index and the reflectance follow from the mean electronic permittivity. The principal indices are listed lowest first, and the birefringence is their spread.", "Tensors have x along a and y in the plane of a and b, and a Born tensor is that of the atom at its site's listed position, with a row for each direction of the field.", "The structure's stability wasn't tested in HSE06.", "The remaining notes are on the crystal's structure and ground state.", "In a wide-gap oxide of Ti, V, Nb, Ta, Mo or W, the gap in r²SCAN is typically 0 to 15% below the measured edge of absorption, by our tests.", "r²SCAN can choose the wrong magnetic order, or give one to a crystal that really has none."], "values": {"electronic_permittivity": 3.83, "refractive_index": 1.96, "principal_refractive_indices": [1.894, 1.894, 2.077], "birefringence": 0.183, "reflectance_below_the_gap": 0.105, "electronic_polarisability_Å3_per_formula_unit": 9.56, "electronic_permittivity_tensor": [[3.59, 0, 0], [0, 3.59, 0], [0, 0, 4.31]], "born_charges_e": [{"site": "Gd", "mean": 4.45, "tensor": [[4.21, 0, 0], [0, 4.21, 0], [0, 0, 4.93]]}, {"site": "V", "mean": 4.01, "tensor": [[3.52, 0, 0], [0, 3.52, 0], [0, 0, 5.0]]}, {"site": "O", "mean": -2.12, "tensor": [[-0.8, 0, 0], [0, -3.07, -1.2], [0, -1.21, -2.48]]}]}, "structure": {"origin_choice": 2, "cell": {"a": 7.215, "c": 6.34}, "sites": [["Gd", "4a", 0, 0.75, 0.125], ["V", "4b", 0, 0.25, 0.375], ["O", "16h", 0, 0.0677, 0.2032]], "relaxed_in": "r²SCAN", "starting_structure": "a measured one from the Crystallography Open Database"}, "ground_state": {"method": "r²SCAN", "program": "dft", "energy_above_hull_meV_per_atom": 0, "magnetic_order": "antiferromagnetic"}, "run_times": {"this_property": ["HSE06 single point (12 atoms, 3×3×3 k-mesh, spin-polarised): 46 s on 16 vCPUs (Intel Xeon).", "HSE06 DFPT permittivity and Born charges with their ground state (12 atoms, 3×3×3 k-mesh, spin-polarised): 4.2 min on 16 vCPUs (AMD EPYC).", "Together these used 79 vCPU-minutes."]}}